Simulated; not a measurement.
{"formula": "Fe2NiCuN", "space_group": "P4/mmm", "property": "orbital make-up of the electronic states", "method": {"name": "r²SCAN, with Löwdin's projections of the states", "program": "our DFT code", "known_error": "In our tests on 61 crystals, our DFT code and VASP agreed within 0.05 eV on a centre and 1 point on a share nine times in ten, but another choice of orbitals often changes a share by 10 to 60% of itself, and typically moves a centre by 0.1 eV, or by 0.3 for an early metal's d and 0.7 for a metal's p."}, "notes": ["Our DFT code projects the states on free atoms' orbitals, made orthogonal by Löwdin's method, and our own script averages over energy, so counts and shares are approximate.", "A shell's centre is the mean energy of the middle 80% of its filled states, over all its element's atoms, and its marks are the means around their 10% and 90% points. Its count includes its share of the bonds, so a formally empty shell has one too.", "What a shell has below the lowest energy that is counted, as in the 2s bands of N, O and F, is left out, so its count can be short.", "Energies are from the Fermi level, and states are counted down to −12 eV. A shell may have gaps between its marks, so its centre is a mean and needn't be a level. Weight in a distant band can pull a mark far out, and the centre too.", "Densities of states are of both spins, and are converged to about 5%, except beside narrow peaks and in dips. Those at the Fermi level are averaged over about 0.1 eV, so beside a steep edge they take in its tail.", "The rest of the states lies in shells that aren't named, such as most elements' outer s, or in no orbital, as between the atoms. Most metals' empty p shells aren't projected on, so their neighbours' counts and shares take in part of that weight.", "The remaining notes are on the crystal's structure and ground state.", "r²SCAN can give a metal moments that are too large, or that the real one lacks, and can choose the wrong order."], "caution": "The crystal's structure or ground state is in some doubt; see the notes after the results.", "structure": {"cell": {"a": 3.778, "c": 3.75}, "sites": [["Fe", "2e", 0, 0.5, 0.5], ["Ni", "1a", 0, 0, 0], ["Cu", "1c", 0.5, 0.5, 0], ["N", "1b", 0, 0, 0.5]], "relaxed_in": "r²SCAN", "starting_structure": "a calculated one from the Alexandria database"}, "values": {"filled_shells": {"Fe 3d": {"electrons_per_atom": 6.6, "centre_eV": -3.17, "lower_mark_eV": -5.9, "upper_mark_eV": -0.8}, "Ni 3d": {"electrons_per_atom": 8.8, "centre_eV": -2.17, "lower_mark_eV": -4.7, "upper_mark_eV": -0.8}, "Cu 3d": {"electrons_per_atom": 9.8, "centre_eV": -2.95, "lower_mark_eV": -4.1, "upper_mark_eV": -1.8}, "N 2p": {"electrons_per_atom": 4.4, "centre_eV": -6.85, "lower_mark_eV": -8.5, "upper_mark_eV": -2.6}}, "states_at_the_fermi_level_per_eV_per_atom": 0.63, "mean_states_per_eV_per_atom_in_ranges_from_the_fermi_level": {"−1.5 to 0 eV": 0.81, "−0.3 to 0 eV": 0.52, "0 to 0.3 eV": 0.68, "0 to 1.5 eV": 0.62}, "shares_at_the_fermi_level_percent": {"Fe 3d": 55, "Ni 3d": 23, "Cu 3d": 7, "N 2p": 4, "the rest": 11}, "states_at_the_fermi_level_per_eV_per_atom_of_its_element": {"Fe 3d": 0.87, "Ni 3d": 0.72, "Cu 3d": 0.22, "N 2p": 0.13}}, "ground_state": {"method": "r²SCAN", "program": "our DFT code", "energy_above_hull_meV_per_atom": 76, "magnetic_order": "ferromagnetic", "kind_of_order_is_decided_in_this_method": false}, "notes_on_the_results": {"notes": ["Within 1.5 eV of the Fermi level the density of states, per eV and atom and averaged over about 0.1 eV, is highest (1.37) at the lower end of that range. Within 1.5 eV of the Fermi level it is lowest (0.40) at the upper end of that range.", "The remaining notes are on the crystal's structure and ground state.", "The magnetic order is undecided, since the lowest states are too close to rank with confidence.", "A distortion to a lower symmetry strains the crystal by up to 2.8%, which is averaged out in the structure that is given."]}, "run_times": {"this_property": ["Our DFT code, r²SCAN single point with density of states (10 atoms, 490 k-points, 2,808-point k-mesh for the density of states, spin-polarised): 72 s on 16 vCPUs (AMD EPYC)."]}}